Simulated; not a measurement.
{"formula": "Ba8V7O22", "space_group": "C2/m", "property": "orbital make-up of the electronic states", "method": {"name": "r²SCAN+U (U = 1 eV on V), with Löwdin's projections of the states", "program": "our DFT code", "known_error": "In our tests on eleven compounds of Cr to Ni, VASP's U, which acts on other orbitals than our DFT code's, gave the d states 1 to 9 points more of the valence edge, in one made the lowest empty state another band's, and moved the d states' centre up by up to 0.4 eV and the anion's p down by up to 0.6 in the five where those were compared, while another choice of orbitals often changes a share by 10 to 60% of itself."}, "notes": ["Our DFT code projects the states on free atoms' orbitals, made orthogonal by Löwdin's method, and our own script averages over energy, so counts and shares are approximate.", "A shell's centre is the mean energy of the middle 80% of its filled states, over all its element's atoms, and its marks are the means around their 10% and 90% points. Its count includes its share of the bonds, so a formally empty shell has one too.", "What a shell has below the lowest energy that is counted, as in the 2s bands of N, O and F, is left out, so its count can be short.", "Energies are from the valence-band top, and states are counted down to −12 eV, or −17 for Ba 5p. A shell may have gaps between its marks, so its centre is a mean and needn't be a level. Weight in a distant band can pull a mark far out, and the centre too.", "The U lowers the filled states of the shell that it acts on and raises the empty ones, so these figures depend on its size.", "The shares of the highest filled and the lowest empty state are means over any states that are degenerate with them. Those within 0.3 eV can differ, since a flatter band nearby can outweigh that state.", "The rest of the states lies in shells that aren't named, such as most elements' outer s, or in no orbital, as between the atoms. Most metals' empty p shells aren't projected on, so their neighbours' counts and shares take in part of that weight.", "The empty d shell of Ba is projected on for the shares, and not for the counts.", "The d shell of Ba is wide enough to take in part of the neighbours' states, so its weight in the filled states can be too high.", "These states are calculated without spin–orbit coupling, which would split Ba 5p.", "The remaining notes are on the crystal's structure and ground state.", "In our tests on oxides, the gap in r²SCAN with a U missed measured ones by 0.5 eV on average, and was about as often too wide as too narrow.", "r²SCAN+U can choose the wrong magnetic order, or give one to a crystal that really has none.", "With a U, an order of the d orbitals can distort a crystal far more than it really does."], "caution": "The crystal's structure or ground state is in some doubt; see the notes after the results.", "structure": {"cell": {"a": 10.033, "b": 5.775, "c": 19.442, "beta": 100.34}, "sites": [["Ba", "4i", 0.1198, 0, 0.3157], ["Ba", "4i", 0.1808, 0, 0.5435], ["Ba", "4i", 0.3171, 0, 0.9526], ["Ba", "4i", 0.3911, 0, 0.1674], ["V", "2a", 0, 0, 0], ["V", "4i", 0.046, 0, 0.1339], ["V", "4i", 0.2549, 0, 0.7679], ["V", "4i", 0.4626, 0, 0.3963], ["O", "4i", 0.0991, 0, 0.7997], ["O", "4i", 0.1714, 0, 0.0615], ["O", "4i", 0.2559, 0, 0.68], ["O", "4i", 0.3174, 0, 0.4317], ["O", "4i", 0.4114, 0, 0.3083], ["O", "8j", 0.0532, 0.2258, 0.934], ["O", "8j", 0.0545, 0.2561, 0.4241], ["O", "8j", 0.1495, 0.2509, 0.1921]], "relaxed_in": "r²SCAN+U (U = 1 eV on V)", "starting_structure": "a measured one from the Crystallography Open Database"}, "values": {"filled_shells": {"Ba 5p": {"electrons_per_atom": 5.9, "centre_eV": -12.98, "lower_mark_eV": -13.4, "upper_mark_eV": -11.8}, "V 3d": {"electrons_per_atom": 3.0, "centre_eV": -4.44, "lower_mark_eV": -6.0, "upper_mark_eV": -0.6}, "O 2p": {"electrons_per_atom": 5.0, "centre_eV": -4.53, "lower_mark_eV": -5.9, "upper_mark_eV": -3.0}}, "shares_within_0.3_eV_of_the_valence_band_top_percent": {"V 3d": 68, "O 2p": 28, "Ba 5d": 2, "the rest": 2}, "shares_within_0.3_eV_of_the_conduction_band_bottom_percent": {"V 3d": 76, "O 2p": 19, "Ba 5d": 3, "the rest": 2}, "shares_of_the_highest_filled_state_percent": {"V 3d": 65, "O 2p": 31, "Ba 5d": 2, "the rest": 2}, "shares_of_the_lowest_empty_state_percent": {"V 3d": 77, "O 2p": 20, "Ba 5d": 2, "the rest": 2}, "other_spins_edge_below_the_valence_band_top_eV": 2.21, "other_spins_edge_above_the_conduction_band_bottom_eV": 0.42, "top_and_bottom_have_opposite_spins": false}, "ground_state": {"method": "r²SCAN+U", "program": "our DFT code", "energy_above_hull_meV_per_atom": 0, "magnetic_order": "ferromagnetic", "kind_of_order_is_decided_in_this_method": false}, "notes_on_the_results": {"notes": ["The highest energy at which Ba 5p holds most of the states is −12.49 eV, and the next band begins 5.85 eV above that.", "The remaining notes are on the crystal's structure and ground state.", "The crystal's relaxation began in space group R-3m with 37 atoms in the primitive cell, and didn't keep that symmetry.", "The lowest calculated mixture of competing phases rests on the fitted energy of V, with which that metal's compounds are usually off by 0.1 eV for each of its atoms, and seldom by over 0.3. Alloys and other metal-rich compounds of V are left out in r²SCAN+U, and one of them might lower the mixture.", "The electrons with a U may settle in several states, and this is the lowest that a search found in this cell."]}, "run_times": {"this_property": ["Our DFT code, r²SCAN+U single point with density of states (74 atoms, 45 k-points, 180-point k-mesh for the density of states, spin-polarised): 40 min on 16 vCPUs (Intel Xeon).", "Our DFT code, r²SCAN+U single point with density of states (74 atoms, 45 k-points, 180-point k-mesh for the density of states, spin-polarised): 26 min on 32 vCPUs (Intel Xeon).", "Together these used 24 vCPU-hours.", "Of these, the runs added for the analysis of the shells used 11 vCPU-hours.", "Of these, the runs added for the analysis of the band edges used 14 vCPU-hours."]}}